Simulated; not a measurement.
{"property": "hyperfine couplings of a paramagnetic defect, as ESR and ENDOR would see them", "host": "β-Si₃N₄", "formula": "Si3N4", "defect": "a vacancy of N next to an interstitial H", "symbol": "v_N–H_i", "charge": 1, "spin_S": "1/2", "lies_on": "site 1 of N's 2 kinds (3 Si at a mean 1.73 Å in the crystal)", "method": "Every coupling is calculated by DFT, and not measured, in the plane-wave PAW program VASP 6.6.1 (a patched build), with the tensors as in Szász, Hornos, Marsman and Gali (Phys. Rev. B 88, 075202). Each is under its method's name: the screened hybrid HSE06; DD-PBE0, an unscreened hybrid with a share of 1/ε∞ = 0.248 of exact exchange (with ε∞ from r²SCAN in our DFT code); the meta-GGA r²SCAN; or the GGA PBEsol. With less exact exchange a trapped carrier tends to spread further. The cell has 168 sites, on r²SCAN's lattice from our DFT code, with the Γ point alone, a cutoff of 400 eV and the PAW files H, N and Si_GW. The starting structure and the spin came from an earlier search over sites, shapes and spins, in r²SCAN and HSE06 in our DFT code. HSE06 relaxed it at that spin, aiming at forces under 0.05 eV/Å. Each method was then made self-consistent at that one structure and spin, from HSE06's orbitals. The contact term includes VASP's perturbative term for the core's polarisation at N, which VASP finds with a GGA's potential in every method. It leaves out the frozen core's polarisation at Si. The calculation is scalar-relativistic, with no spin–orbit coupling, and so has no g shift and no orbital term. It has no vibrations either. Nuclear spins, moments and abundances are from EasySpin's table, after Stone (IAEA INDC(NDS)-0658 and 0650).", "lab_check": "For nuclei other than transition-metal guests' own, the method passed its check against 73 measured couplings of 45 centres: HSE06's median error in a coupling's size was 7%, with 65 within 30%. DD-PBE0's was 7%, r²SCAN's 10% and PBEsol's 19%. HSE06's median error in 16 measured quadrupole couplings' sizes was 8%, and 58 of 71 centres had the point group of their source's model. Signs weren't checked, and many of the measured values were read from abstracts or from others' tables. Another 8 measured centres have no finished calculation.", "known_error": "In tests in HSE06 on a few centres, the largest coupling of the atom with the most spin changed by up to 7% in a cell twice as large (5 centres, in SiC, AlN, Si₃N₄ and HfO₂), by up to 3% with a higher cutoff and finer grids (9 centres), and by under 1% when relaxed further (10). In the first two of those tests, weaker couplings changed by up to 11% and 6%. All of those were at the Γ point. For five more centres in smaller cells of InGaZnO₄, In₂O₃ and ZnO, three of them at a mean-value point, the higher cutoff and finer grids changed none by over 4%. In narrower gaps the spin reaches further, and the errors are larger: for Se⁺ in Si, in PBEsol, 512 sites on a mesh changed the nearest Si's coupling by about 20%, and a weaker one by over a factor of two. Each PAW file was tested on a few small radicals or free ions, against all-electron X2C in PySCF in the same functional, with the coupling's operator by our own code. Each isotope below has VASP's error in a for the worst test with s-like spin, and for the worst with pure p or d spin, whose a comes from polarisation alone, where there was such a test. Those errors are percentages of the all-electron HSE06 value, and a positive one lies on the side away from zero. With p or d spin, much of r²SCAN's and PBEsol's difference from HSE06 in a is this error in the core's treatment, so b and the atoms' spins compare the functionals more fairly. The field gradients weren't tested in that way. Quadrupole couplings of B, Zn, Ga, Ge and In may be somewhat off. Searching 61 defects again, with three times the random moves, found a lower state at 7 of their 183 stable charges (4%).", "definitions": "Couplings are for H = S·A·I, with the state's whole spin S, and include the sign of the isotope's magnetic moment. The isotropic part a is the contact term. The axial part b is half of the dipolar principal value of largest size, so an axial tensor has a + 2b along its axis and a − b across it. At g = 2, 28.0 MHz splits a line by 1 mT. Vzz is the electric field gradient's principal value of largest size, and η is |Vxx − Vyy|/|Vzz|. In the methods other than HSE06, b and Vzz are from the principal values whose axes lie nearest to HSE06's. An atom's spin is the net spin, in electrons, of all the space that is nearer to it than to any other atom, so a vacancy's is shared among its neighbours. The parts by angular momentum are those within its PAW sphere, which misses much of a diffuse orbital and can take in some of a neighbour's. Places are in Å from the defect's middle. They and the axes are in the Cartesian frame of the primitive cell below. A small v is a vacancy.", "notes": ["In the search this charge was never the lowest, at any Fermi level in the gap, so it would be seen only out of equilibrium, as after light or irradiation."], "structure_in_HSE06": {"in_words": "One H lies between the sites, with 1 Si at 1.54 Å. A 3-fold site of N is empty, 0.46 Å from the H.", "atoms_as_element_x_y_z_spin": ["H -0.20 0.10 0.00 0.21", "Si -1.40 1.06 0.00 0.08", "Si 0.07 -1.93 -0.01 0.16", "Si 1.93 0.55 -0.01 0.21"]}, "spin_on_all_atoms_by_element": {"HSE06": {"H": 0.21, "N": 0.29, "Si": 0.49}, "DD-PBE0": {"H": 0.21, "N": 0.29, "Si": 0.49}, "r²SCAN": {"H": 0.21, "N": 0.29, "Si": 0.5}, "PBEsol": {"H": 0.2, "N": 0.31, "Si": 0.48}}, "isotopes": {"¹H": {"I": "1/2", "γ/2π_MHz/T": 42.577, "natural_abundance_percent": 99.9885, "tests_on_radicals": {"with s-like spin": {"all_electron_a_in_HSE06_MHz": 1440, "VASP's_error_percent": {"HSE06": 0, "r²SCAN": 1, "PBEsol": 0}}}}, "²⁹Si": {"I": "1/2", "γ/2π_MHz/T": -8.465, "natural_abundance_percent": 4.6832, "tests_on_radicals": {"with s-like spin": {"all_electron_a_in_HSE06_MHz": -416, "VASP's_error_percent": {"HSE06": 1, "r²SCAN": -5, "PBEsol": 2}}, "with pure p spin": {"all_electron_a_in_HSE06_MHz": -145, "VASP's_error_percent": {"HSE06": 3, "r²SCAN": -15, "PBEsol": 8}}, "VASP's_error_in_b_in_HSE06_percent": -1}}, "¹⁴N": {"I": "1", "γ/2π_MHz/T": 3.078, "Q_barn": 0.02044, "natural_abundance_percent": 99.632, "tests_on_radicals": {"with s-like spin": {"all_electron_a_in_HSE06_MHz": 127, "VASP's_error_percent": {"HSE06": 2, "r²SCAN": 13, "PBEsol": 5}}, "with pure p spin": {"all_electron_a_in_HSE06_MHz": 26.2, "VASP's_error_percent": {"HSE06": 6, "r²SCAN": 67, "PBEsol": 22}}, "VASP's_error_in_b_in_HSE06_percent": 3}}}, "about_the_shells": "No symmetry was imposed on the runs. The approximate point group has those of the crystal's operations that keep the nearby atoms within 0.07 Å (0.2 Å in a flexible network, if its bonds match), and the main spins and their couplings within 15%, in HSE06 or on a mesh if one was run. Spins and tensors are averaged over it, since the supercell and its k-point often have less symmetry than the defect. Where they split like nuclei by more than that, the group found is too low. A shell is the nuclei of one element that lie about as far from the defect's middle and whose principal values match within about 5% of the largest, by symmetry or by chance. Its values are their mean, and its place, neighbours and axis are those of one of them. Only the defect's own atoms, those with the most spin and the most strongly coupled are given, and none that lies nearly as close to the defect's image in the next cell. The values are for one frozen structure, whose spin can be gathered on fewer atoms than ESR finds. A real centre that hops or tunnels between like distortions shows their average, and one on another of the host's sites may differ.", "approximate_point_group": "Cs", "shells": [{"nucleus": "¹H", "count": 1, "role": "the defect's own", "place_Å": "-0.20 0.10 0.00", "from_the_nearest_atom_with_the_most_spin_Å": 2.18, "neighbours": "1 Si at 1.54 Å", "spin_on_each_atom": {"HSE06": 0.21, "DD-PBE0": 0.21, "r²SCAN": 0.205, "PBEsol": 0.205}, "spin_in_its_sphere_in_HSE06": {"s": 0.015, "p": 0.013}, "isotropic_a_MHz": {"HSE06": 58.1, "DD-PBE0": 57.6, "r²SCAN": 65.7, "PBEsol": 80.4}, "axial_b_MHz": {"HSE06": 23.4, "DD-PBE0": 23.4, "r²SCAN": 23.6, "PBEsol": 20.7}, "principal_values_in_HSE06_MHz": [105, 35.4, 34.2], "axis_of_b_in_HSE06": "0.82 -0.58 0.00"}, {"nucleus": "²⁹Si", "count": 1, "role": "the one with the most spin in HSE06", "place_Å": "1.93 0.55 -0.01", "neighbours": "3 N at 1.71 to 1.73 Å", "spin_on_each_atom": {"HSE06": 0.211, "DD-PBE0": 0.211, "r²SCAN": 0.216, "PBEsol": 0.196}, "spin_in_its_sphere_in_HSE06": {"s": 0.036, "p": 0.071, "d": 0.012}, "isotropic_a_MHz": {"HSE06": -328, "DD-PBE0": -327, "r²SCAN": -359, "PBEsol": -326}, "axial_b_MHz": {"HSE06": -25.9, "DD-PBE0": -25.9, "r²SCAN": -26.5, "PBEsol": -23.7}, "principal_values_in_HSE06_MHz": [-380, -302, -302], "axis_of_b_in_HSE06": "0.85 0.53 0.00"}, {"nucleus": "²⁹Si", "count": 1, "place_Å": "-1.40 1.06 0.00", "from_the_nearest_atom_with_the_most_spin_Å": 3.38, "neighbours": "1 H at 1.54 Å and 3 N at 1.70 to 1.71 Å", "spin_on_each_atom": {"HSE06": 0.083, "DD-PBE0": 0.083, "r²SCAN": 0.082, "PBEsol": 0.081}, "spin_in_its_sphere_in_HSE06": {"s": 0.028, "p": 0.065, "d": 0.014}, "isotropic_a_MHz": {"HSE06": -251, "DD-PBE0": -251, "r²SCAN": -261, "PBEsol": -247}, "axial_b_MHz": {"HSE06": -23.4, "DD-PBE0": -23.5, "r²SCAN": -23.3, "PBEsol": -21.8}, "principal_values_in_HSE06_MHz": [-298, -228, -227], "axis_of_b_in_HSE06": "0.79 -0.62 0.00"}, {"nucleus": "²⁹Si", "count": 1, "place_Å": "0.07 -1.93 -0.01", "from_the_nearest_atom_with_the_most_spin_Å": 3.1, "neighbours": "3 N at 1.69 to 1.71 Å", "spin_on_each_atom": {"HSE06": 0.16, "DD-PBE0": 0.16, "r²SCAN": 0.16, "PBEsol": 0.153}, "spin_in_its_sphere_in_HSE06": {"s": 0.024, "p": 0.052, "d": 0.01}, "isotropic_a_MHz": {"HSE06": -215, "DD-PBE0": -214, "r²SCAN": -234, "PBEsol": -221}, "axial_b_MHz": {"HSE06": -19.4, "DD-PBE0": -19.5, "r²SCAN": -19.5, "PBEsol": -18.5}, "principal_values_in_HSE06_MHz": [-253, -196, -194], "axis_of_b_in_HSE06": "0.30 0.95 0.00"}, {"nucleus": "¹⁴N", "count": 1, "place_Å": "1.63 -2.60 0.00", "from_the_nearest_atom_with_the_most_spin_Å": 3.16, "neighbours": "3 Si at 1.69 to 1.74 Å", "spin_on_each_atom": {"HSE06": 0.081, "DD-PBE0": 0.082, "r²SCAN": 0.081, "PBEsol": 0.08}, "spin_in_its_sphere_in_HSE06": {"s": 0.009, "p": 0.05}, "isotropic_a_MHz": {"HSE06": 25.4, "DD-PBE0": 25.4, "r²SCAN": 27.5, "PBEsol": 23.2}, "core's_part_of_a_in_HSE06_MHz": -3.56, "axial_b_MHz": {"HSE06": 4.04, "DD-PBE0": 4.05, "r²SCAN": 4.13, "PBEsol": 3.78}, "principal_values_in_HSE06_MHz": [33.5, 21.5, 21.3], "axis_of_b_in_HSE06": "-0.20 0.98 0.00", "quadrupole_coupling_eQVzz/h_MHz": {"HSE06": -2.08, "DD-PBE0": -2.09, "r²SCAN": -2.0, "PBEsol": -1.92}, "η_in_HSE06": 0.02}, {"nucleus": "¹⁴N", "count": 2, "place_Å": "2.68 0.12 1.47", "from_the_nearest_atom_with_the_most_spin_Å": 1.71, "neighbours": "3 Si at 1.71 to 1.75 Å", "spin_on_each_atom": {"HSE06": 0.041, "DD-PBE0": 0.041, "r²SCAN": 0.04, "PBEsol": 0.04}, "spin_in_its_sphere_in_HSE06": {"s": 0.004, "p": 0.024}, "isotropic_a_MHz": {"HSE06": 11.4, "DD-PBE0": 11.4, "r²SCAN": 12.9, "PBEsol": 9.99}, "core's_part_of_a_in_HSE06_MHz": -1.74, "axial_b_MHz": {"HSE06": 2.07, "DD-PBE0": 2.07, "r²SCAN": 2.09, "PBEsol": 1.92}, "principal_values_in_HSE06_MHz": [15.6, 9.44, 9.31], "axis_of_b_in_HSE06": "0.78 0.35 0.51", "quadrupole_coupling_eQVzz/h_MHz": {"HSE06": -2.29, "DD-PBE0": -2.29, "r²SCAN": -2.21, "PBEsol": -2.12}, "η_in_HSE06": 0.17}, {"nucleus": "¹⁴N", "count": 1, "place_Å": "-2.70 -0.04 0.00", "from_the_nearest_atom_with_the_most_spin_Å": 4.67, "neighbours": "3 Si at 1.70 to 1.73 Å", "spin_on_each_atom": {"HSE06": 0.034, "DD-PBE0": 0.034, "r²SCAN": 0.035, "PBEsol": 0.038}, "spin_in_its_sphere_in_HSE06": {"s": 0.004, "p": 0.022}, "isotropic_a_MHz": {"HSE06": 11.5, "DD-PBE0": 11.5, "r²SCAN": 12.4, "PBEsol": 11.3}, "core's_part_of_a_in_HSE06_MHz": -1.57, "axial_b_MHz": {"HSE06": 1.83, "DD-PBE0": 1.83, "r²SCAN": 1.92, "PBEsol": 1.94}, "principal_values_in_HSE06_MHz": [15.2, 9.77, 9.61], "axis_of_b_in_HSE06": "0.99 -0.16 0.00", "quadrupole_coupling_eQVzz/h_MHz": {"HSE06": -2.09, "DD-PBE0": -2.09, "r²SCAN": -2.0, "PBEsol": -1.91}, "η_in_HSE06": 0.19}, {"nucleus": "¹⁴N", "count": 2, "place_Å": "-1.29 1.93 1.47", "from_the_nearest_atom_with_the_most_spin_Å": 3.8, "neighbours": "3 Si at 1.71 to 1.74 Å", "spin_on_each_atom": {"HSE06": 0.023, "DD-PBE0": 0.023, "r²SCAN": 0.024, "PBEsol": 0.025}, "spin_in_its_sphere_in_HSE06": {"s": 0.003, "p": 0.015}, "isotropic_a_MHz": {"HSE06": 7.79, "DD-PBE0": 7.8, "r²SCAN": 8.51, "PBEsol": 7.63}, "core's_part_of_a_in_HSE06_MHz": -1.04, "axial_b_MHz": {"HSE06": 1.29, "DD-PBE0": 1.29, "r²SCAN": 1.34, "PBEsol": 1.34}, "principal_values_in_HSE06_MHz": [10.4, 6.56, 6.45], "axis_of_b_in_HSE06": "-0.58 0.61 0.54", "quadrupole_coupling_eQVzz/h_MHz": {"HSE06": -2.21, "DD-PBE0": -2.22, "r²SCAN": -2.13, "PBEsol": -2.05}, "η_in_HSE06": 0.15}], "agreement_between_methods": {"about": "Each is against HSE06. The overlap is 1 − Σ|s − s′|/Σ(|s| + |s′|) over all atoms, and is 1 where their spins are the same. The counts and the mean are over the shells above that have a principal value of 5 MHz or more in HSE06, and the mean is of the changes' sizes, in the principal value whose axis lies nearest to that of HSE06's largest. DD-PBE0 has nearly HSE06's share of exact exchange in this host, so their agreement is little test.", "DD-PBE0": {"overlap_of_the_atoms'_spins": 1.0, "shells_with_the_same_sign_of_a": "8 of 8", "same_strongest_shell": true, "mean_change_in_the_largest_principal_value_percent": 0}, "r²SCAN": {"overlap_of_the_atoms'_spins": 0.99, "shells_with_the_same_sign_of_a": "8 of 8", "same_strongest_shell": true, "mean_change_in_the_largest_principal_value_percent": 7}, "PBEsol": {"overlap_of_the_atoms'_spins": 0.97, "shells_with_the_same_sign_of_a": "8 of 8", "same_strongest_shell": true, "mean_change_in_the_largest_principal_value_percent": 5}}, "host_crystal": {"space_group": "P6_3/m", "primitive_cell_Å": ["0.0000 0.0000 -2.9061", "3.8027 -6.5865 0.0000", "-7.6055 0.0000 0.0000"], "supercell_matrix": [[0, 2, 1], [0, 1, -1], [-4, -1, 0]], "nearest_image_Å": 13.2}, "run_times": ["a rough start in PBEsol or PBEsol+U, an HSE06 relaxation, and the couplings in HSE06 and then in the three other methods, in VASP (168 atoms): 2,546 s on 16 vCPUs (AMD EPYC)."]}